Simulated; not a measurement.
{"formula": "Y2Fe2Co15", "space_group": "R-3m", "property": "relaxed structure and formation energy", "method": {"name": "r²SCAN", "program": "dft", "known_error": "On magnetic metals in our tests, it missed measured formation enthalpies by 0.08 eV per atom and volumes by 2% on average. Its competing phases and elements may have used any of our builds. Put on one zero, their energies agreed within 0.13 meV per atom in nine of ten, but about one magnetic run in fifty ended in another state."}, "notes": ["A learned potential took the relaxation's first steps, and DFT finished it. No distortion of lower symmetry was looked for, except any that an order of spins or orbitals brings, so the crystal may be unstable against one.", "The hull is built from a list of measured and predicted phases of these elements, in the same method. Most of those were relaxed by a learned potential and then loosely by DFT, which in a few left the potential's cell as it was.", "In our tests the cohesive energies of 22 transition metals missed by 0.4 eV per atom on average, and a compound carries its elements' errors in proportion.", "The states at the Fermi level are averaged over about 0.1 eV.", "A label such as Co1 counts that element's sites, in the structure's order.", "The formation energy is relative to hcp Y (ferromagnetic in r²SCAN, unlike the real metal; the moments lower that metal by about 40 meV per Y atom), ferromagnetic bcc Fe and ferromagnetic fcc Co (lower in r²SCAN than its usual form).", "Our list of phases has no other structure of this formula, so none was compared.", "r²SCAN puts the magnetic metals Cr, Fe and Co too low in energy beside many of their compounds, so one that has been made can seem unstable, most of all where that element is among its competing phases. In our tests, the formation energies of CoSb, Co₂P, Zr₂Co, HfCo₂, FeGe, FeSi and Cr₃Si lay about 0.1 to 0.2 eV per atom above measured ones, but those of Pt's alloys with Cr or Fe (CrPt₃, FePt, FePt₃ and Fe₃Pt) lay about as far below.", "r²SCAN can give a metal moments that are too large, or that the real one lacks, and can choose the wrong order."], "structure": {"cell": {"a": 8.309, "c": 12.107}, "sites": [["Y", "6c", 0, 0, 0.3468], ["Fe", "6c", 0, 0, 0.098], ["Co", "9d", 0.5, 0, 0.5], ["Co", "18f", 0.2869, 0, 0], ["Co", "18h", 0.1662, 0.8338, 0.1799]], "relaxed_in": "r²SCAN", "before_relaxation": {"source": "a calculated one from the Open Quantum Materials Database", "space_group": "R-3m", "cell": {"a": 8.288, "c": 12.047}, "sites": [["Y", "6c", 0, 0, 0.3453], ["Fe", "6c", 0, 0, 0.0981], ["Co", "9d", 0.5, 0, 0.5], ["Co", "18f", 0.2888, 0, 0], ["Co", "18h", 0.1659, 0.8341, 0.1804]]}}, "values": {"formation_energy_eV_per_atom": -0.092, "energy_above_hull_meV_per_atom": 18, "cohesive_energy_eV_per_atom": 4.75, "band_gap_eV": 0.0, "states_at_fermi_level_per_eV_per_atom": 0.66, "unenhanced_sommerfeld_coefficient_mJ_per_K2_per_mol_of_atoms": 1.55, "density_g_per_cm3": 8.08, "volume_Å3_per_atom": 12.7, "magnetic_order": "ferromagnetic", "kind_of_order_is_decided_in_this_method": true, "net_moment_μB_per_formula_unit": 30.45, "dimensions_of_bonding": 3, "is_polar": false, "nearest_neighbours_Å": {"Co–Co": 2.37, "Fe–Fe": 2.37, "Y–Co": 2.94}, "neighbours": {"Y": "18 Co at 2.94 to 3.24 Å and 1 Fe at 3.01 Å", "Fe": "1 Fe at 2.37 Å, 12 Co (3 at 2.54, 3 at 2.59 and 6 at 2.66 Å) and 1 Y at 3.01 Å", "Co1": "8 Co (4 at 2.37 and 4 at 2.40 Å), 2 Fe at 2.54 Å and 2 Y at 3.24 Å [icosahedron]", "Co2": "8 Co at 2.37 to 2.57 Å, 2 Fe at 2.66 Å and 2 Y at 2.99 Å [distorted icosahedron]", "Co3": "8 Co at 2.40 to 2.57 Å, 1 Fe at 2.59 Å and 3 Y (1 at 2.94, 1 at 3.13 and 1 at 3.14 Å) [distorted icosahedron]"}, "shortest_distances_of_other_pairs_Å": {"Y–Y": 3.71}, "lowest_mixture_of_other_formulas": [{"formula": "YCo11", "space_group": "I4_1/amd", "share_of_atoms": 0.581, "formation_energy_eV_per_atom": -0.06, "structure_is_from": "our own calculations"}, {"formula": "FeCo", "space_group": "Pm-3m", "share_of_atoms": 0.21, "formation_energy_eV_per_atom": -0.219, "structure_is_from": "the Materials Project"}, {"formula": "Y3Co8", "space_group": "Im-3m", "share_of_atoms": 0.208, "formation_energy_eV_per_atom": -0.14, "structure_is_by_analogy": true}], "energy_above_that_mixture_meV_per_atom": 18}, "notes_on_the_results": {"notes": ["The relaxed crystal is itself among the listed phases, one from OQMD."]}, "run_times": {"relaxation_and_ground_state": ["The learned potential PET-OMat, first guess at the structure, which DFT may not use (19 atoms): 9 s on 4 vCPUs (AMD EPYC).", "r²SCAN single point, 5 runs (19 atoms): from 13 s (50 k-points, spin-polarised) to 70 s (200 k-points, spin-polarised, light settings) on 4 vCPUs, summing to 3.1 min.", "r²SCAN single point, 4 runs (spin-polarised): from 18 s to 3.2 min (both of those: 19 atoms, 200 k-points, light settings) on 16 vCPUs, summing to 4.7 min.", "r²SCAN single point, 3 runs (spin-polarised): from 4 s to 4 s (both of those: 38 atoms, 100 k-points, light settings) on one H100 GPU, summing to 11 s.", "r²SCAN relaxation, 2 runs (19 atoms, 175 k-points, spin-polarised, 7 steps): 5 s each on one H100 GPU.", "r²SCAN relaxation (19 atoms, 175 k-points, spin-polarised, 12 steps): 5.4 min on 4 vCPUs (Intel Xeon Platinum 8259CL).", "r²SCAN single point, with its SCF unconverged, 2 runs (19 atoms, 200 k-points, spin-polarised, light settings): 5.0 to 8.1 min each on 4 vCPUs.", "r²SCAN single point (19 atoms, 200 k-points, spin-polarised, light settings): 55 s on one H100 GPU.", "r²SCAN single point, 4 runs (spin-polarised, light settings): from 5.0 min (19 atoms, 200 k-points) to 13 min (38 atoms, 100 k-points) on 16 vCPUs, summing to 31 min.", "r²SCAN single point with band energies (19 atoms, 400 k-points, bands at 110 k-points, spin-polarised): 2.1 min on 4 vCPUs (Intel Xeon 6975P-C).", "Together these used 11 vCPU-hours and 76 s of an H100."]}}